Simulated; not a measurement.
{"material": "amorphous Zr₀.₆Hf₀.₄O₂ on Ge", "family": "amorphous insulators on silicon, germanium and other cubic channels", "design": {"channel": "Ge", "host": "Zr", "guest": "Hf", "share": 0.4, "nitrogen": 0}, "what": "one periodic stack of amorphous Zr₀.₆Hf₀.₄O₂ and Ge(001), with two interfaces", "formula": "Hf16Zr24Ge88O96", "method": "A stack is periodic, with two abrupt interfaces on Ge(001), and has no native oxide, interlayer, hydrogen or fixed charge. The insulator has just enough extra anions to take the electrons of the faces' cut bonds. The insulator was melted and quenched between the faces by the learned potential PET-MAD, with every mass set to 25 u, under restraints that keep the channel whole, its back bonds free of anions, the anions apart and the film unpolarised. Then r²SCAN relaxed it for up to about eight steps at one k-point, with the channel's inner planes held, and lined up the two sides by the potentials at their atoms. The insulator's edges are medians over 6 cells of the glass alone, which PET-MAD quenched and r²SCAN relaxed. They are from PBE0 with 1/ε∞ of exact exchange, in one snapshot of PET-MAD's zero-point and 300 K vibrations. The channel's edges are HSE06's at r²SCAN's lattice, with the valence edge raised as spin–orbit coupling raises r²SCAN's. The code is our DFT code, but for the channel's lattice and spin–orbit shift and the glass's ε∞, which are VASP's.", "check_against_measurements": {"summary": "This method failed its check, against internal photoemission from one group on 12 channels and photoemission from seven groups on silicon. Between channels, a change in the insulator's conduction edge over the channel's valence edge was 0.68 eV off (root mean square), where 0.5 was allowed and predicting no change gives 0.70. A change of insulator was 0.69 eV off for electrons, against 0.64, and 0.87 for holes, against 0.92. Without silica, both were about twice as far off as predicting no change. Against internal photoemission, the conduction edges of insulators other than silica lay 0.5 eV too low on silicon, on average, and 0.5 eV too high on germanium. Barriers for holes were 0.7 eV too high on average, and Al₂O₃'s and HfO₂'s on silicon 0.9 to 2.3 eV too high. Nine of the alloy channels weren't compared, SiGe among them. The channel's gap, which the barrier for electrons subtracts, is unchecked, as are the density, the permittivity and the bonds.", "properties": {}}, "caveats": ["The potential feels no long-range field, and it sets where the ions near the interface end up, and so the interface's dipole. Melting eight pairs again in r²SCAN moved their mean barriers by up to 0.7 eV, and the standard errors leave that out.", "A stack has a gap if r²SCAN gives it over 0.3 eV at its one k-point. The others are averaged in, and the mean is unsound if they are the majority.", "By our own rule, a cell is partly crystallised if its cations' strongest Bragg peak is over half a perfect crystal's. Glassy ones have 0.15 to 0.4 of it, and some lie between.", "The hybrid's gaps of these glasses can miss those of real films by about 2 eV either way. Silica's is 9.9 eV against a measured 8.9 (Afanas'ev and Stesmans, 2000)."], "this_stack": {"electron_barrier_ev": 2.259, "hole_barrier_ev": 2.758, "r2scan_gap_at_one_k_point_ev": 0.809}, "mean_of_all_stacks": {"electron_barrier_ev": 2.233, "hole_barrier_ev": 2.783, "percent_with_a_gap": 100.0}, "partly_crystallised": false, "strongest_bragg_peak_of_the_cations": 0.454, "mean_atom_of_the_channel_faces": {"bonds_to_insulator_anions": 2.125, "bonds_to_insulator_cations": 0.0, "bonds_along_the_face": 0.0, "share_with_under_four_bonds": 0.0}, "largest_force_left_ev_angstrom": 0.11, "quench_ps": 14.1, "structure_from_learned_potential": {"lattice_angstrom": [[11.361, 0.0, 0.0], [0.0, 11.361, 0.0], [0.0, 0.0, 29.995]], "sites_fractional": [["Ge", 0.0119, 0.0228, 0.4662], ["Ge", 0.2681, 0.2514, 0.4657], ["Ge", 0.9729, 0.5039, 0.4846], ["Ge", 0.2638, 0.7582, 0.4736], ["Ge", 0.4636, 0.9707, 0.4716], ["Ge", 0.7704, 0.2832, 0.4763], ["Ge", 0.5323, 0.5244, 0.4809], ["Ge", 0.7454, 0.7451, 0.4806], ["Ge", 0.1203, 0.3852, 0.4329], ["Ge", 0.3779, 0.1172, 0.4203], ["Ge", 0.1245, 0.8693, 0.4259], ["Ge", 0.3851, 0.6229, 0.4299], ["Ge", 0.6259, 0.3835, 0.4284], ["Ge", 0.866, 0.1362, 0.426], ["Ge", 0.6248, 0.8732, 0.4305], ["Ge", 0.8741, 0.6327, 0.4292], ["Ge", 0.0016, 0.257, 0.3809], ["Ge", 0.2458, 0.9959, 0.3774], ["Ge", 0.9989, 0.7485, 0.3796], ["Ge", 0.2505, 0.5021, 0.3828], ["Ge", 0.5053, 0.2526, 0.3796], ["Ge", 0.7457, 0.0005, 0.3812], ["Ge", 0.5036, 0.7492, 0.3805], ["Ge", 0.7526, 0.5033, 0.3802], ["Ge", 0.125, 0.125, 0.3314], ["Ge", 0.375, 0.375, 0.3314], ["Ge", 0.125, 0.625, 0.3314], ["Ge", 0.375, 0.875, 0.3314], ["Ge", 0.625, 0.125, 0.3314], ["Ge", 0.875, 0.375, 0.3314], ["Ge", 0.625, 0.625, 0.3314], ["Ge", 0.875, 0.875, 0.3314], ["Ge", 0.0, 0.0, 0.2841], ["Ge", 0.25, 0.25, 0.2841], ["Ge", 0.0, 0.5, 0.2841], ["Ge", 0.25, 0.75, 0.2841], ["Ge", 0.5, 0.0, 0.2841], ["Ge", 0.75, 0.25, 0.2841], ["Ge", 0.5, 0.5, 0.2841], ["Ge", 0.75, 0.75, 0.2841], ["Ge", 0.125, 0.375, 0.2367], ["Ge", 0.375, 0.125, 0.2367], ["Ge", 0.125, 0.875, 0.2367], ["Ge", 0.375, 0.625, 0.2367], ["Ge", 0.625, 0.375, 0.2367], ["Ge", 0.875, 0.125, 0.2367], ["Ge", 0.625, 0.875, 0.2367], ["Ge", 0.875, 0.625, 0.2367], ["Ge", 0.0, 0.25, 0.1894], ["Ge", 0.25, 0.0, 0.1894], ["Ge", 0.0, 0.75, 0.1894], ["Ge", 0.25, 0.5, 0.1894], ["Ge", 0.5, 0.25, 0.1894], ["Ge", 0.75, 0.0, 0.1894], ["Ge", 0.5, 0.75, 0.1894], ["Ge", 0.75, 0.5, 0.1894], ["Ge", 0.125, 0.125, 0.142], ["Ge", 0.375, 0.375, 0.142], ["Ge", 0.125, 0.625, 0.142], ["Ge", 0.375, 0.875, 0.142], ["Ge", 0.625, 0.125, 0.142], ["Ge", 0.875, 0.375, 0.142], ["Ge", 0.625, 0.625, 0.142], ["Ge", 0.875, 0.875, 0.142], ["Ge", 0.0044, 0.9945, 0.0925], ["Ge", 0.2476, 0.2533, 0.093], ["Ge", 0.0024, 0.4985, 0.0911], ["Ge", 0.2544, 0.7462, 0.0951], ["Ge", 0.5033, 0.9944, 0.0946], ["Ge", 0.7525, 0.2502, 0.095], ["Ge", 0.5082, 0.4906, 0.0945], ["Ge", 0.7536, 0.7492, 0.0905], ["Ge", 0.1252, 0.372, 0.0401], ["Ge", 0.3815, 0.1276, 0.0518], ["Ge", 0.1399, 0.8729, 0.0464], ["Ge", 0.3718, 0.6078, 0.0509], ["Ge", 0.6469, 0.3823, 0.0449], ["Ge", 0.8704, 0.1201, 0.0481], ["Ge", 0.6184, 0.8678, 0.0423], ["Ge", 0.8852, 0.6271, 0.041], ["Ge", 0.977, 0.2515, 0.9969], ["Ge", 0.2731, 0.9994, 0.0023], ["Ge", 0.0338, 0.7396, 0.9957], ["Ge", 0.2378, 0.5202, 0.9943], ["Ge", 0.5147, 0.2463, 0.0072], ["Ge", 0.7165, 0.0301, 0.9995], ["Ge", 0.5159, 0.7003, 0.0034], ["Ge", 0.777, 0.4955, 0.9877], ["O", 0.3837, 0.9313, 0.9704], ["O", 0.5281, 0.0382, 0.5183], ["O", 0.676, 0.7846, 0.7896], ["O", 0.863, 0.3471, 0.973], ["Zr", 0.7307, 0.9954, 0.6501], ["Hf", 0.3712, 0.6169, 0.8916], ["Hf", 0.858, 0.7806, 0.7933], ["Zr", 0.8549, 0.6667, 0.5841], ["O", 0.0234, 0.4353, 0.8092], ["O", 0.4619, 0.7752, 0.7371], ["O", 0.0893, 0.2381, 0.5817], ["Zr", 0.1107, 0.9146, 0.7455], ["O", 0.2287, 0.3669, 0.7787], ["O", 0.0809, 0.4819, 0.6273], ["O", 0.6291, 0.6001, 0.9832], ["O", 0.8666, 0.3938, 0.4967], ["Zr", 0.4346, 0.9452, 0.7014], ["Zr", 0.9007, 0.0781, 0.8228], ["O", 0.7695, 0.1095, 0.6981], ["O", 0.71, 0.5759, 0.8553], ["O", 0.2792, 0.4636, 0.8603], ["O", 0.8291, 0.3873, 0.8422], ["O", 0.4217, 0.1774, 0.7748], ["O", 0.1294, 0.8138, 0.6833], ["O", 0.6102, 0.1408, 0.9758], ["Zr", 0.9373, 0.9387, 0.5851], ["O", 0.2288, 0.2633, 0.9], ["O", 0.5137, 0.503, 0.8995], ["O", 0.9196, 0.0563, 0.6326], ["O", 0.9962, 0.194, 0.9419], ["Hf", 0.1468, 0.3352, 0.8429], ["O", 0.5348, 0.2641, 0.5791], ["O", 0.3998, 0.6348, 0.8244], ["O", 0.0176, 0.2771, 0.6688], ["O", 0.2673, 0.7644, 0.893], ["O", 0.3638, 0.8988, 0.644], ["O", 0.4272, 0.9231, 0.8259], ["O", 0.3275, 0.2485, 0.6085], ["O", 0.9698, 0.9299, 0.7929], ["O", 0.8203, 0.7832, 0.532], ["O", 0.1241, 0.0979, 0.7313], ["O", 0.9222, 0.2101, 0.7664], ["Hf", 0.6365, 0.1344, 0.9027], ["O", 0.0229, 0.9713, 0.88], ["O", 0.917, 0.7433, 0.8641], ["O", 0.6505, 0.6, 0.6945], ["O", 0.5796, 0.1247, 0.8323], ["Zr", 0.1725, 0.3281, 0.6319], ["O", 0.6809, 0.3448, 0.7814], ["O", 0.2671, 0.3149, 0.6895], ["O", 0.2914, 0.9186, 0.7417], ["O", 0.5559, 0.4022, 0.6431], ["O", 0.5653, 0.2541, 0.7062], ["Zr", 0.3849, 0.3424, 0.5494], ["O", 0.7365, 0.7804, 0.9336], ["O", 0.4579, 0.188, 0.8966], ["O", 0.0119, 0.423, 0.893], ["Hf", 0.4706, 0.2261, 0.649], ["O", 0.3731, 0.3661, 0.4821], ["O", 0.9976, 0.4778, 0.7259], ["O", 0.8809, 0.5998, 0.7939], ["O", 0.4697, 0.366, 0.8357], ["O", 0.2268, 0.173, 0.8183], ["Zr", 0.6395, 0.6462, 0.9125], ["O", 0.0165, 0.7405, 0.7488], ["O", 0.7751, 0.0211, 0.9449], ["O", 0.7968, 0.3943, 0.7097], ["Zr", 0.6184, 0.4316, 0.7092], ["Hf", 0.2673, 0.2071, 0.7422], ["Hf", 0.1359, 0.1052, 0.9048], ["O", 0.8981, 0.6159, 0.6504], ["Hf", 0.6415, 0.4129, 0.8477], ["O", 0.3804, 0.114, 0.6913], ["O", 0.7111, 0.5786, 0.5821], ["O", 0.5707, 0.9693, 0.8928], ["Zr", 0.1515, 0.5877, 0.5726], ["O", 0.7504, 0.0623, 0.7882], ["O", 0.1263, 0.1264, 0.4784], ["Zr", 0.9495, 0.127, 0.6982], ["O", 0.2514, 0.442, 0.5715], ["O", 0.2845, 0.0105, 0.8867], ["O", 0.3533, 0.8769, 0.4963], ["O", 0.1805, 0.8404, 0.8082], ["O", 0.5837, 0.0931, 0.6285], ["O", 0.1708, 0.0698, 0.968], ["O", 0.7167, 0.246, 0.53], ["O", 0.8277, 0.8355, 0.6306], ["Zr", 0.0803, 0.5816, 0.7709], ["Hf", 0.9178, 0.5516, 0.8595], ["O", 0.0876, 0.632, 0.8411], ["O", 0.016, 0.2074, 0.8574], ["Zr", 0.8748, 0.3793, 0.7716], ["Hf", 0.1476, 0.1129, 0.5478], ["Zr", 0.2114, 0.8404, 0.6258], ["O", 0.1937, 0.6754, 0.515], ["O", 0.2576, 0.6836, 0.6065], ["Hf", 0.9478, 0.7723, 0.6802], ["O", 0.5243, 0.464, 0.5365], ["Hf", 0.6287, 0.115, 0.5605], ["Hf", 0.6595, 0.4137, 0.5882], ["O", 0.4312, 0.3255, 0.9696], ["O", 0.808, 0.3778, 0.6173], ["Zr", 0.3649, 0.4777, 0.7929], ["O", 0.4899, 0.4793, 0.7491], ["O", 0.5598, 0.9937, 0.7542], ["O", 0.7554, 0.0062, 0.5785], ["O", 0.6799, 0.3125, 0.9012], ["Zr", 0.3868, 0.1087, 0.8388], ["O", 0.0025, 0.8089, 0.9441], ["O", 0.608, 0.8838, 0.6769], ["O", 0.5172, 0.7464, 0.8772], ["Zr", 0.6121, 0.1645, 0.7625], ["Zr", 0.6364, 0.7517, 0.7216], ["Zr", 0.1048, 0.7978, 0.8662], ["O", 0.3035, 0.5026, 0.9416], ["Hf", 0.3886, 0.3523, 0.9056], ["Zr", 0.8569, 0.8814, 0.9106], ["O", 0.636, 0.6396, 0.494], ["Zr", 0.4168, 0.8824, 0.9071], ["O", 0.9868, 0.0159, 0.5259], ["O", 0.1343, 0.6298, 0.9775], ["O", 0.8132, 0.7844, 0.7243], ["Zr", 0.3454, 0.7778, 0.7871], ["O", 0.7898, 0.9167, 0.8477], ["O", 0.0233, 0.7732, 0.5995], ["O", 0.2512, 0.6218, 0.7629], ["Hf", 0.8837, 0.2998, 0.9017], ["O", 0.9755, 0.5687, 0.5416], ["O", 0.4531, 0.7147, 0.9493], ["O", 0.9658, 0.9486, 0.7035], ["O", 0.8051, 0.1444, 0.8754], ["O", 0.7976, 0.5307, 0.9299], ["O", 0.2953, 0.1933, 0.5232], ["Hf", 0.9252, 0.4379, 0.6627], ["O", 0.1371, 0.9775, 0.5903], ["Zr", 0.6198, 0.9394, 0.8201]]}, "structure_after_r2scan": {"lattice_angstrom": [[11.361, 0.0, 0.0], [0.0, 11.361, 0.0], [0.0, 0.0, 29.995]], "sites_fractional": [["Ge", 0.0075, 0.0253, 0.4641], ["Ge", 0.2653, 0.2545, 0.4643], ["Ge", 0.9592, 0.4978, 0.4834], ["Ge", 0.2578, 0.7606, 0.4724], ["Ge", 0.4552, 0.9751, 0.4745], ["Ge", 0.7676, 0.2763, 0.4698], ["Ge", 0.5316, 0.5263, 0.48], ["Ge", 0.7422, 0.7468, 0.4791], ["Ge", 0.1175, 0.3872, 0.4338], ["Ge", 0.3743, 0.1182, 0.4208], ["Ge", 0.1193, 0.8702, 0.4259], ["Ge", 0.3832, 0.6266, 0.4306], ["Ge", 0.6218, 0.3842, 0.4278], ["Ge", 0.8674, 0.1354, 0.4217], ["Ge", 0.6187, 0.8786, 0.4324], ["Ge", 0.8698, 0.6331, 0.4284], ["Ge", 0.0047, 0.2583, 0.3795], ["Ge", 0.2444, 0.995, 0.3772], ["Ge", 0.9978, 0.7472, 0.3786], ["Ge", 0.2503, 0.5029, 0.3826], ["Ge", 0.5037, 0.2515, 0.379], ["Ge", 0.7435, 0.9986, 0.38], ["Ge", 0.5034, 0.7504, 0.3806], ["Ge", 0.7501, 0.5023, 0.3793], ["Ge", 0.125, 0.125, 0.3314], ["Ge", 0.375, 0.375, 0.3314], ["Ge", 0.125, 0.625, 0.3314], ["Ge", 0.375, 0.875, 0.3314], ["Ge", 0.625, 0.125, 0.3314], ["Ge", 0.875, 0.375, 0.3314], ["Ge", 0.625, 0.625, 0.3314], ["Ge", 0.875, 0.875, 0.3314], ["Ge", 0.0, 0.0, 0.2841], ["Ge", 0.25, 0.25, 0.2841], ["Ge", 0.0, 0.5, 0.2841], ["Ge", 0.25, 0.75, 0.2841], ["Ge", 0.5, 0.0, 0.2841], ["Ge", 0.75, 0.25, 0.2841], ["Ge", 0.5, 0.5, 0.2841], ["Ge", 0.75, 0.75, 0.2841], ["Ge", 0.125, 0.375, 0.2367], ["Ge", 0.375, 0.125, 0.2367], ["Ge", 0.125, 0.875, 0.2367], ["Ge", 0.375, 0.625, 0.2367], ["Ge", 0.625, 0.375, 0.2367], ["Ge", 0.875, 0.125, 0.2367], ["Ge", 0.625, 0.875, 0.2367], ["Ge", 0.875, 0.625, 0.2367], ["Ge", 0.0, 0.25, 0.1894], ["Ge", 0.25, 0.0, 0.1894], ["Ge", 0.0, 0.75, 0.1894], ["Ge", 0.25, 0.5, 0.1894], ["Ge", 0.5, 0.25, 0.1894], ["Ge", 0.75, 0.0, 0.1894], ["Ge", 0.5, 0.75, 0.1894], ["Ge", 0.75, 0.5, 0.1894], ["Ge", 0.125, 0.125, 0.142], ["Ge", 0.375, 0.375, 0.142], ["Ge", 0.125, 0.625, 0.142], ["Ge", 0.375, 0.875, 0.142], ["Ge", 0.625, 0.125, 0.142], ["Ge", 0.875, 0.375, 0.142], ["Ge", 0.625, 0.625, 0.142], ["Ge", 0.875, 0.875, 0.142], ["Ge", 0.0029, 0.9954, 0.0932], ["Ge", 0.2459, 0.2542, 0.0937], ["Ge", 0.0003, 0.4996, 0.0913], ["Ge", 0.2517, 0.7477, 0.0956], ["Ge", 0.5012, 0.9955, 0.0948], ["Ge", 0.7517, 0.2513, 0.0951], ["Ge", 0.5062, 0.4922, 0.0948], ["Ge", 0.7506, 0.7505, 0.0904], ["Ge", 0.1214, 0.3711, 0.0401], ["Ge", 0.3773, 0.1278, 0.0519], ["Ge", 0.1358, 0.8734, 0.0462], ["Ge", 0.3683, 0.6087, 0.0515], ["Ge", 0.6413, 0.3814, 0.0446], ["Ge", 0.8687, 0.1199, 0.048], ["Ge", 0.6129, 0.8681, 0.0414], ["Ge", 0.879, 0.6254, 0.0411], ["Ge", 0.9711, 0.2529, 0.9973], ["Ge", 0.2676, 0.0018, 0.0028], ["Ge", 0.0285, 0.7374, 0.9974], ["Ge", 0.233, 0.5203, 0.9957], ["Ge", 0.5106, 0.2454, 0.0078], ["Ge", 0.7132, 0.0309, 0.0002], ["Ge", 0.505, 0.7032, 0.0026], ["Ge", 0.7698, 0.4924, 0.9888], ["O", 0.3804, 0.9418, 0.9698], ["O", 0.5053, 0.0376, 0.5247], ["O", 0.6694, 0.7833, 0.7896], ["O", 0.8558, 0.3468, 0.9736], ["Zr", 0.7196, 0.9979, 0.6496], ["Hf", 0.3582, 0.6189, 0.894], ["Hf", 0.8508, 0.779, 0.7926], ["Zr", 0.8459, 0.6701, 0.5834], ["O", 0.0211, 0.4336, 0.8076], ["O", 0.4544, 0.7734, 0.7358], ["O", 0.084, 0.2374, 0.58], ["Zr", 0.104, 0.916, 0.7444], ["O", 0.2301, 0.3666, 0.7766], ["O", 0.0716, 0.4776, 0.6242], ["O", 0.6154, 0.6021, 0.9822], ["O", 0.86, 0.3826, 0.4962], ["Zr", 0.4278, 0.9413, 0.6986], ["Zr", 0.894, 0.0753, 0.8235], ["O", 0.7585, 0.1121, 0.6986], ["O", 0.7041, 0.5716, 0.8546], ["O", 0.2713, 0.4626, 0.8595], ["O", 0.824, 0.3869, 0.8411], ["O", 0.4175, 0.172, 0.7739], ["O", 0.1166, 0.8216, 0.6808], ["O", 0.6078, 0.1413, 0.9765], ["Zr", 0.9257, 0.9429, 0.5833], ["O", 0.2266, 0.2582, 0.8968], ["O", 0.5021, 0.5037, 0.8982], ["O", 0.9107, 0.0566, 0.6332], ["O", 0.9919, 0.1983, 0.9419], ["Hf", 0.1436, 0.3312, 0.8404], ["O", 0.541, 0.2794, 0.5801], ["O", 0.3843, 0.6408, 0.8266], ["O", 0.0096, 0.2787, 0.667], ["O", 0.2547, 0.7682, 0.8925], ["O", 0.3521, 0.8949, 0.6424], ["O", 0.4217, 0.9217, 0.8252], ["O", 0.3245, 0.2468, 0.6056], ["O", 0.9656, 0.9253, 0.7947], ["O", 0.8172, 0.7856, 0.5306], ["O", 0.1187, 0.098, 0.7294], ["O", 0.9175, 0.2087, 0.7662], ["Hf", 0.6299, 0.1324, 0.903], ["O", 0.0163, 0.9698, 0.881], ["O", 0.9102, 0.7408, 0.864], ["O", 0.6452, 0.5968, 0.6944], ["O", 0.5742, 0.1218, 0.8316], ["Zr", 0.1659, 0.3268, 0.6294], ["O", 0.6781, 0.3392, 0.7808], ["O", 0.271, 0.3104, 0.6863], ["O", 0.2846, 0.9162, 0.7395], ["O", 0.5316, 0.4145, 0.6491], ["O", 0.5552, 0.2591, 0.7079], ["Zr", 0.3825, 0.3424, 0.5482], ["O", 0.7265, 0.7769, 0.9325], ["O", 0.4539, 0.185, 0.8979], ["O", 0.0041, 0.4248, 0.8924], ["Hf", 0.4586, 0.2328, 0.6506], ["O", 0.3762, 0.3645, 0.4811], ["O", 0.9916, 0.4771, 0.7242], ["O", 0.8748, 0.5982, 0.7926], ["O", 0.4596, 0.3553, 0.8373], ["O", 0.221, 0.1722, 0.8147], ["Zr", 0.6339, 0.6394, 0.9117], ["O", 0.0109, 0.7408, 0.7473], ["O", 0.7695, 0.0161, 0.9457], ["O", 0.79, 0.3948, 0.7093], ["Zr", 0.6119, 0.4318, 0.7147], ["Hf", 0.2647, 0.2043, 0.7412], ["Hf", 0.1284, 0.1047, 0.9055], ["O", 0.897, 0.6191, 0.6496], ["Hf", 0.6333, 0.4093, 0.8448], ["O", 0.3758, 0.1112, 0.6912], ["O", 0.6884, 0.6105, 0.5882], ["O", 0.5631, 0.9681, 0.8925], ["Zr", 0.1431, 0.5837, 0.5695], ["O", 0.7458, 0.0585, 0.7882], ["O", 0.122, 0.1282, 0.4763], ["Zr", 0.9406, 0.1276, 0.698], ["O", 0.2473, 0.441, 0.5693], ["O", 0.2773, 0.0129, 0.8857], ["O", 0.3408, 0.8815, 0.4964], ["O", 0.1762, 0.8423, 0.8064], ["O", 0.5733, 0.099, 0.6303], ["O", 0.1641, 0.0717, 0.9686], ["O", 0.7089, 0.2056, 0.5163], ["O", 0.8198, 0.8383, 0.6304], ["Zr", 0.0757, 0.582, 0.769], ["Hf", 0.9137, 0.5515, 0.8576], ["O", 0.0806, 0.6338, 0.8381], ["O", 0.012, 0.2062, 0.8572], ["Zr", 0.8712, 0.3773, 0.7708], ["Hf", 0.1409, 0.1127, 0.5453], ["Zr", 0.199, 0.8399, 0.623], ["O", 0.1883, 0.6755, 0.5137], ["O", 0.2403, 0.6791, 0.6067], ["Hf", 0.9375, 0.7763, 0.6798], ["O", 0.5177, 0.473, 0.5371], ["Hf", 0.6185, 0.1199, 0.5605], ["Hf", 0.6319, 0.4475, 0.5959], ["O", 0.429, 0.3247, 0.9696], ["O", 0.7881, 0.4013, 0.6159], ["Zr", 0.3583, 0.4828, 0.7952], ["O", 0.5058, 0.4939, 0.7616], ["O", 0.555, 0.9892, 0.7529], ["O", 0.7441, 0.009, 0.5795], ["O", 0.6714, 0.3112, 0.8987], ["Zr", 0.3818, 0.1136, 0.839], ["O", 0.9907, 0.805, 0.9462], ["O", 0.6008, 0.8801, 0.6756], ["O", 0.5066, 0.7431, 0.8811], ["Zr", 0.6077, 0.1573, 0.7608], ["Zr", 0.6282, 0.7488, 0.7211], ["Zr", 0.0966, 0.8016, 0.8634], ["O", 0.2928, 0.4967, 0.9421], ["Hf", 0.384, 0.3509, 0.9059], ["Zr", 0.8493, 0.8768, 0.9112], ["O", 0.6449, 0.6308, 0.4934], ["Zr", 0.4073, 0.8839, 0.9078], ["O", 0.9788, 0.0184, 0.5238], ["O", 0.1312, 0.6304, 0.979], ["O", 0.805, 0.7821, 0.7244], ["Zr", 0.3408, 0.7817, 0.787], ["O", 0.7836, 0.9147, 0.848], ["O", 0.0108, 0.7789, 0.5963], ["O", 0.2474, 0.6186, 0.7619], ["Hf", 0.8774, 0.3016, 0.9013], ["O", 0.9641, 0.5653, 0.5398], ["O", 0.4227, 0.7173, 0.9524], ["O", 0.9526, 0.9513, 0.7062], ["O", 0.8001, 0.1431, 0.8759], ["O", 0.7866, 0.5255, 0.9309], ["O", 0.2874, 0.1975, 0.5219], ["Hf", 0.9172, 0.4402, 0.6615], ["O", 0.1286, 0.9799, 0.5883], ["Zr", 0.6141, 0.9382, 0.8202]]}, "definitions": "The barrier for holes is the channel's valence edge less the insulator's, and that for electrons is the insulator's conduction edge less the channel's. By our own rule, the glass's valence edge passes over one filled level for every 20 anions, which in oxides usually puts it 0.2 to 0.7 eV under the highest, and with nitrogen can put it further. Its conduction edge passes over up to as many empty levels that are spread over fewer than ten atoms.", "run_times": ["r²SCAN and HSE06 on the channel's crystal in our DFT code (8 atoms): 44 s on 16 vCPUs (Intel Xeon).", "melt, quench and vibrations of the glass with PET-MAD, 6 runs (99 atoms): 1,718 to 1,877 s each on 4 vCPUs (AMD EPYC).", "r²SCAN relaxation of the glass in our DFT code, 6 runs (99 atoms): 141 to 843 s each on 16 vCPUs (AMD EPYC, Intel Xeon).", "levels of the glass in our DFT code, once with HSE06 and twice with dielectric-dependent PBE0, 6 runs (99 atoms): 269 to 452 s each on 16 vCPUs (AMD EPYC).", "melt and quench of the insulator on the channel with PET-MAD, 10 runs (224 atoms): 1,155 to 3,379 s each on 16 vCPUs (AMD EPYC).", "r²SCAN relaxation of the stack in our DFT code, 10 runs (224 atoms): 191 to 580 s each on 16 vCPUs (AMD EPYC, Intel Xeon)."]}